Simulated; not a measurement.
{"property": "XPS core-level shifts at a defect", "host": "monoclinic ZrO₂", "formula": "ZrO2", "space_group": "P2_1/c", "defect": "Ga on a site of Zr next to Nb on a site of Zr", "symbol": "Ga_Zr–Nb_Zr(0)", "charge": 0, "series": ["Core-level shifts of Ga in monoclinic ZrO₂", "Core-level shifts of Nb in monoclinic ZrO₂", "Core-level shifts of the host's atoms around a guest on a site of Zr next to Nb on a site of Zr in monoclinic ZrO₂"], "method": "Every value is calculated by DFT, and not measured, in the plane-wave PAW program VASP 6.6.1. The cell has 144 sites, on a lattice from r²SCAN in our DFT code, with one mean-value k-point, a cutoff of 410 eV, a finer grid for the density than usual and the PAW files Ga_d_GW, Nb_sv, O and Zr_sv. The start is the lowest state of this charge in an earlier search of many sites, shapes and spins, in r²SCAN and HSE06. Its relaxation is in the meta-GGA r²SCAN, as a closed shell. That state's bonds, charges and core levels are used to choose at most three atoms, within 5.5 Å of the defect. On that structure, r²SCAN, the screened hybrid HSE06 and the GGA PBEsol give each one's binding energy as the difference of two total energies (ΔSCF), without and with a whole core hole. Its electron leaves the cell, the valence electrons relax, and the atoms and the other core electrons are held. The hole has no spin, and there is no spin–orbit coupling. Such an energy holds a constant of the PAW file, so only its shift is given, from a reference in the same supercell. Our own code aligns each cell with the perfect one by its far atoms' core levels, and takes out the potential of a charged defect's images, as Kumagai and Oba's point charges (Phys. Rev. B 89, 195205) in the crystal's calculated static permittivity. Bader charges are from critic2, with the smooth valence density summed in the whole density's basins, so they can differ from all-electron ones. The warm-ups start from neutral atoms' density, which in a charged cell draws a harmless warning from VASP's mixer (BRMIX).", "definitions": "A positive shift is to a higher binding energy. It's that between two peaks of one sample, with one Fermi level, in the limit of few defects. A defect that moves the Fermi level also moves all the peaks together, which isn't counted. A charged defect's own potential is counted, with no screening by free carriers or by a nearby defect of the other sign. The initial-state part is from the Kohn–Sham core level in the ground state, and the screening part is the rest, which is negative where the electrons screen the hole better than at the reference. The final state is the one that an SCF with a closed shell reached, and there are no satellites, widths or intensities. Few atoms lie beside a dilute defect, so a shift doesn't show that its peak could be seen. A small v is a vacancy.", "lab_check": "This method missed its lab check, whose mark was a mean miss of 25%. On 36 shifts of a host's atom with one or two known bonds changed, r²SCAN's mean miss was 0.63 eV, or 56% of the measured shifts' mean size (59% in HSE06 and 52% in PBEsol). Of the 34 that were measured at 0.3 eV or more, it gave 33 the right sign and 1 almost no shift, but it gave the smaller shift of Si–H in silicon the wrong sign. All are lines of O, C, Si, Ge or As, so no metal's line was checked, and none was measured at a lone defect in a bulk crystal. They are of the same bond at a surface, at an interface or in a film, where its strain, screening and charge differ. Our shift was too large in 13 of the 14 where our defect was charged (mostly O–H), and too small in 15 of the 22 where it was neutral. On 6 shifts between two forms of a guest, mostly in heavily doped or implanted samples, r²SCAN's mean miss was 2.55 eV (89%), with every sign right. Most of that miss is from two shifts in SiO₂ between forms of opposite charge, which it made about 2.5 times too large.", "known_error": "In our tests in r²SCAN, a cell about twice as large moved 35 shifts at 16 charged defects by a mean 0.02 eV (1.5% of their mean size) and at most 0.08, and 12 shifts at 6 neutral ones by a mean 0.04 eV (6%) and at most 0.15, at a deep defect in silicon. A cutoff of 600 eV with harder PAW files for the light elements moved 20 shifts by a mean 0.01 eV (0.7%). Like atoms' core levels in the perfect cells differ by up to 0.04 eV, and mostly by under 0.01, so a shift of under 0.1 eV means little. Searching 61 defects again, with three times the random moves, found a lower state at 7 of their 183 stable charges (4%).", "lines": [{"line": "Ga 2p", "atom": "Ga1", "which": "the defect's own Ga", "neighbours_in_r²SCAN": "6 O at 1.92 to 2.21 Å", "Bader_charge_in_r²SCAN_e": 1.99, "against": "the line of Ga_Zr(-1) in the same crystal", "shift_eV": {"r²SCAN": 0.13, "HSE06": 0.13, "PBEsol": 0.13}, "agreement_between_methods": "The three methods agree on the sign. They span 0.00 eV, or 0% of their mean size.", "parts_in_r²SCAN_eV": {"initial_state": 0.13, "screening": 0.0}, "alignment_and_images_included_in_r²SCAN_eV": 0.16, "reference_sites_in_r²SCAN": [{"neighbours": "6 O at 1.93 to 2.25 Å", "Bader_charge_e": 1.99}]}, {"line": "Nb 3d", "atom": "Nb2", "which": "the defect's own Nb", "neighbours_in_r²SCAN": "7 O at 1.93 to 2.33 Å", "Bader_charge_in_r²SCAN_e": 2.82, "against": "the line of Nb_Zr(+1) in the same crystal", "shift_eV": {"r²SCAN": -0.39, "HSE06": -0.41, "PBEsol": -0.37}, "agreement_between_methods": "The three methods agree on the sign. They span 0.04 eV, or 10% of their mean size.", "parts_in_r²SCAN_eV": {"initial_state": -0.41, "screening": 0.02}, "alignment_and_images_included_in_r²SCAN_eV": -0.24, "reference_sites_in_r²SCAN": [{"neighbours": "7 O at 1.92 to 2.26 Å", "Bader_charge_e": 2.84}]}, {"line": "O 1s", "atom": "O7", "which": "the O whose bonds the defect changes most, or one of several such, which is on or near a site of its own, 2.0 Å from the nearest part of the defect", "neighbours_in_r²SCAN": "1 Ga at 2.02 Å, 1 Nb at 2.05 Å and 1 Zr at 2.13 Å", "Bader_charge_in_r²SCAN_e": -1.25, "against": "the line of O on the same kind of site in the perfect crystal", "shift_eV": {"r²SCAN": 0.06, "HSE06": 0.07, "PBEsol": 0.05}, "shift_from_the_mean_line_of_all_its_sites_eV": {"r²SCAN": -0.16, "HSE06": -0.18, "PBEsol": -0.17}, "agreement_between_methods": "The three methods agree that it's within 0.1 eV of zero. They span 0.02 eV.", "parts_in_r²SCAN_eV": {"initial_state": 0.25, "screening": -0.19}, "alignment_and_images_included_in_r²SCAN_eV": -0.09, "reference_sites_in_r²SCAN": [{"share": 0.5, "neighbours": "4 Zr at 2.15 to 2.27 Å", "Bader_charge_e": -1.36, "shift_from_the_mean_eV": 0.22}, {"is_this_atom's": true, "share": 0.5, "neighbours": "3 Zr at 2.05 to 2.16 Å", "Bader_charge_e": -1.3, "shift_from_the_mean_eV": -0.22}]}], "structure_in_r²SCAN": {"shape": "One Ga lies on a 7-fold site of Zr, with 6 O at 1.92 to 2.21 Å. One Nb lies on a 7-fold site of Zr, with 7 O at 1.93 to 2.33 Å. Those two atoms are 3.53 Å apart.", "largest_force_eV_per_Å": 0.03, "triplet_above_the_closed_shell_at_this_structure_and_k_point_eV": 3.89, "nearest_and_most_shifted_atoms": {"columns": "atom, x, y and z (Å from the defect's middle), Bader charge (e), and initial-state shift (eV; Ga 2p, Nb 3d, O 1s and Zr 3d) from its own site in the perfect crystal, or for one of the defect's own atoms from its reference", "rows": ["Ga1 0.160 1.090 -1.382 +1.99 +0.13", "Nb2 -0.160 -1.090 1.382 +2.82 -0.41", "O3 -1.452 2.124 -1.571 -1.29 -0.11", "O4 -1.341 0.256 2.093 -1.23 +0.58", "O5 1.476 -0.294 0.651 -1.24 -0.08", "O6 -1.760 -2.241 1.063 -1.26 +0.36", "O7 -0.797 -0.433 -0.453 -1.25 +0.25", "O8 -0.545 0.320 -3.125 -1.30 -0.15", "O9 0.936 2.281 0.074 -1.34 -0.07", "O10 1.741 -0.036 -2.116 -1.35 -0.20", "O11 0.475 -2.569 2.708 -1.32 +0.23", "O12 1.340 2.590 -2.505 -1.34 -0.17", "O13 0.913 -0.103 3.064 -1.32 +0.13", "O14 0.906 -2.750 0.144 -1.34 -0.07", "Zr15 -2.224 1.447 -3.464 +2.67 -0.13", "Zr16 -2.563 -1.558 -0.837 +2.67 +0.21", "Zr17 -3.060 -3.760 1.797 +2.67 +0.16"]}, "references": {"Ga_Zr(-1)": "One Ga lies on a 7-fold site of Zr, with 6 O at 1.93 to 2.25 Å.", "Nb_Zr(+1)": "One Nb lies on a 7-fold site of Zr, with 7 O at 1.92 to 2.26 Å."}, "primitive_cell_Å": ["5.1534 0.0000 -0.0098", "0.0000 5.2249 0.0000", "-0.8617 0.0000 5.2606"], "supercell_matrix": [[-1, -2, -1], [1, -2, 1], [-2, 1, 1]], "nearest_image_Å": 12.5}, "run_times": ["r²SCAN relaxation in VASP, with core levels and a triplet's single point, 3 runs (144 atoms): 1,175 to 2,026 s each on 16 vCPUs (AMD EPYC).", "r²SCAN relaxation of the perfect cell in VASP, with core levels (144 atoms): 244 s on 16 vCPUs (Intel Xeon).", "r²SCAN single point in VASP, and its Bader charges in critic2, 4 runs (144 atoms): 335 to 570 s each on 16 vCPUs (AMD EPYC, Intel Xeon).", "r²SCAN single points without a core hole and with each, in VASP, from a semilocal warm-up, 4 runs (144 atoms): 432 to 992 s each on 16 vCPUs (AMD EPYC, Intel Xeon).", "HSE06 single point without a core hole, in VASP, from a semilocal warm-up, 4 runs (144 atoms): 681 to 1,337 s each on 16 vCPUs (AMD EPYC, Intel Xeon).", "HSE06 single point with a core hole, in VASP, from a semilocal warm-up, 7 runs (144 atoms): 877 to 2,472 s each on 16 vCPUs (AMD EPYC, Intel Xeon).", "PBEsol single points without a core hole and with each, in VASP, from a semilocal warm-up, 4 runs (144 atoms): 291 to 619 s each on 16 vCPUs (AMD EPYC, Intel Xeon).", "PBEsol single point without a core hole, in VASP, from a semilocal warm-up (144 atoms): 203 s on 16 vCPUs (AMD EPYC)."]}